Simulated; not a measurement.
{"formula": "Mg5PdAu2In2", "space_group": "P4/mbm", "property": "electric field gradients and quadrupole couplings", "method": {"name": "r²SCAN", "program": "our DFT code", "known_error": "These runs use's own PAW data, which differ from the ground state's."}, "notes": ["The gradients are for atoms at rest. Vzz is the tensor's principal value of largest size. A coupling is the size of eQVzz/h, for the isotope's tabulated quadrupole moment Q (Stone, IAEA, INDC(NDS)-0833, 2021). A site's number counts its element's sites in the structure's order.", "Spin–orbit coupling is left out, which can move the gradients at and beside Au and In. In our tests it moved some heavy elements' by next to nothing, and Bi's in Bi₂Se₃ by over half."], "caution": "Some of these results are doubtful; see the notes after them.", "structure": {"cell": {"a": 11.333, "c": 3.145}, "sites": [["Mg", "2c", 0, 0.5, 0.5], ["Mg", "8j", 0.0403, 0.1918, 0.5], ["Pd", "2a", 0, 0, 0], ["Au", "4g", 0.3626, 0.8626, 0], ["In", "4g", 0.1808, 0.6808, 0]], "relaxed_in": "r²SCAN", "starting_structure": "a calculated one from the Alexandria database"}, "values": {"sites": {"Mg1": {"Vzz_1e21_V_per_m2": 2.45, "asymmetry": 0.4, "isotope": "25Mg", "quadrupole_coupling_size_MHz": 11.8, "highest_NQR_line_MHz": 3.43}, "Mg2": {"Vzz_1e21_V_per_m2": 2.24, "asymmetry": 0.59, "isotope": "25Mg", "quadrupole_coupling_size_MHz": 10.8, "highest_NQR_line_MHz": 3.05}, "Pd": {"Vzz_1e21_V_per_m2": -7.22, "asymmetry": 0.0, "isotope": "105Pd", "quadrupole_coupling_size_MHz": 115, "highest_NQR_line_MHz": 34.6}, "Au": {"Vzz_1e21_V_per_m2": -7.11, "asymmetry": 0.99, "isotope": "197Au", "quadrupole_coupling_size_MHz": 94.0, "highest_NQR_line_MHz": 54.2}, "In": {"Vzz_1e21_V_per_m2": 5.59, "asymmetry": 0.69, "isotope": "115In", "quadrupole_coupling_size_MHz": 104, "highest_NQR_line_MHz": 16.7}}}, "ground_state": {"method": "r²SCAN", "program": "our DFT code", "energy_above_hull_meV_per_atom": 70, "magnetic_order": "none"}, "notes_on_the_results": {"notes": ["At Au, a coarser mesh of k-points changes the gradient by 19%.", "By Löwdin's projections in our DFT code, Au's d orbitals hold 9.80 electrons, and dxy + dx²−y² − (dxz + dyz)/2 − dz² is −0.02, with z along the axis of Vzz. These counts move charge from anions to cations, so they compare only between sites with like neighbours, and to about 0.03 electron. A positive imbalance makes Vzz more positive, but uneven p orbitals, which aren't counted, often outweigh it.", "The gradient at Pd is what is left of large parts that cancel. In our repeats of gradients over 0.3 × 10²¹ V/m² that passed our other checks, our DFT code's and VASP's sizes differed by over a quarter at 3 of 36 sites of Pd.", "The gradient at Au is less sure than the known error says. Those of linear gold(I) were 11 to 38% too small, and those of square-planar gold(III) up to 1.9 mm/s off, most of all where the measured one is near zero.", "At Mg1, Mg2, Pd and In, a coarser mesh of k-points may change the gradient by up to a quarter, or by 0.04 × 10²¹ V/m² where it is small.", "Where the asymmetry is near 1, Vzz's sign and axis say little."]}, "run_times": {"this_property": ["Our DFT code, r²SCAN single point with electric field gradients (20 atoms, 500 k-points): 4.2 min on 4 vCPUs (Intel Xeon).", "Our DFT code, r²SCAN single point with electric field gradients on a coarser k-mesh as a check (20 atoms, 198 k-points): 67 s on 4 vCPUs (Intel Xeon).", "Our DFT code, r²SCAN single point (20 atoms, 256 k-points): 18 s on 16 vCPUs (Intel Xeon).", "Together these used 26 vCPU-minutes."]}}